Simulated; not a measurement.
{"formula": "Cs2Zr(IO3)6", "space_group": "R-3", "property": "phonon spectrum", "method": {"name": "harmonic phonons by finite displacements in r²SCAN", "program": "The DFT code for the forces and phonopy 4.13 for the interpolation, with our own scripts for the force constants and sums", "known_error": "In our tests of r²SCAN on insulators without moments, the highest optical frequency at Γ, without any longitudinal shift, was typically 1.3% from the measured one (91 crystals) and the entropy at 298 K 1.2% (62), with nine in ten within about 6 and 4%, but one soft polar mode was 30% too low."}, "notes": ["The force constants are from frozen waves at 4 distinct wavevectors, on a superlattice that is at least 15 Å across.", "The LO–TO splitting is from Born charges and ε∞ found by perturbation theory with r²SCAN.", "The sums over the modes are given whether or not the crystal survives to each temperature, and leave out anharmonicity and thermal expansion.", "An instability between the calculated wavevectors could be missed, as could a weak one to a uniform strain.", "The Debye temperature is that of a Debye spectrum with the same mean frequency, and can lie far from the usual one, which rests on the sound waves.", "The dispersion's lines are in the reciprocal axes of the conventional cell, and run from Γ up to the wave that doubles the primitive cell. A point with * is interpolated, which is least sure for the lowest branches, and can make a real mode imaginary. At ζ = 0 the longitudinal modes have their shift for that direction.", "Wavevectors q are in the reciprocal axes of the conventional cell.", "The values leave out spin–orbit coupling.", "The remaining notes are on the crystal's structure and ground state.", "The gap in r²SCAN is typically 20 to 30% too narrow, by our tests."], "values": {"has_imaginary_modes": false, "highest_frequency_cm-1": 871, "optical_frequencies_at_gamma_cm-1": [51, 51, 52, 56, 58, 58, 71, 71, 80, 80, 85, 85, 85, 92, 95, 95, 98, 98, 108, 108, 117, 119, 124, 129, 149, 149, 160, 160, 164, 164, 164, 176, 194, 194, 202, 202, 230, 236, 236, 257, 271, 271, 306, 309, 309, 316, 316, 328, 347, 351, 351, 353, 353, 370, 391, 391, 392, 392, 406, 407, 667, 667, 686, 686, 688, 741, 741, 770, 770, 772, 772, 782, 804, 804, 818, 830, 830, 866], "frequencies_at_zone_boundary_cm-1": {"q = (1/2, 0, 1/2)": [35, 39, 43, 43, 51, 55, 55, 57, 60, 65, 69, 72, 77, 77, 80, 83, 92, 96, 96, 102, 103, 106, 116, 117, 121, 128, 133, 141, 143, 150, 160, 161, 172, 173, 185, 194, 195, 206, 214, 224, 225, 239, 254, 267, 272, 306, 309, 314, 321, 322, 328, 347, 351, 351, 361, 365, 366, 389, 393, 394, 398, 409, 411, 647, 682, 687, 701, 702, 753, 754, 760, 778, 778, 781, 797, 809, 816, 817, 830, 833, 867], "q = (0, 0, 3/2)": [38, 38, 50, 52, 52, 55, 55, 62, 62, 63, 64, 64, 65, 72, 88, 88, 90, 90, 95, 99, 108, 110, 113, 113, 119, 119, 132, 139, 140, 140, 162, 170, 170, 185, 185, 193, 193, 193, 193, 228, 228, 242, 243, 264, 264, 319, 319, 321, 322, 322, 322, 343, 360, 360, 367, 370, 370, 384, 384, 398, 400, 400, 411, 648, 648, 699, 699, 717, 754, 754, 764, 764, 777, 788, 809, 809, 815, 822, 824, 824, 867], "q = (0, 1/2, 1)": [39, 40, 40, 48, 51, 52, 54, 61, 62, 65, 69, 75, 79, 79, 83, 88, 90, 91, 95, 98, 103, 105, 109, 118, 119, 123, 124, 137, 140, 148, 165, 170, 175, 177, 186, 193, 194, 201, 206, 213, 234, 241, 252, 263, 266, 310, 311, 313, 321, 327, 330, 342, 354, 357, 364, 366, 372, 380, 396, 397, 401, 402, 413, 642, 677, 685, 708, 709, 743, 746, 771, 776, 777, 781, 804, 805, 815, 821, 824, 833, 869]}, "dispersion_cm-1": {"(ζ, 0, 0)": {"ζ = 0": [0, 0, 0, 51, 51, 52, 56, 58, 64, 71, 71, 80, 80, 85, 85, 91, 92, 95, 95, 98, 98, 108, 108, 117, 119, 125, 129, 149, 160, 160, 160, 164, 164, 171, 176, 194, 194, 202, 204, 230, 236, 236, 257, 271, 287, 306, 309, 309, 316, 324, 328, 347, 351, 351, 353, 370, 372, 391, 391, 392, 399, 406, 407, 667, 686, 686, 688, 741, 741, 749, 770, 772, 772, 782, 788, 804, 818, 818, 830, 830, 866], "ζ = 3/4*": [36, 41, 44, 47, 50, 51, 55, 58, 62, 63, 71, 72, 76, 81, 83, 86, 90, 91, 93, 96, 104, 108, 113, 116, 120, 125, 129, 135, 143, 144, 157, 170, 175, 181, 182, 192, 194, 200, 205, 225, 226, 240, 253, 263, 267, 309, 315, 317, 320, 322, 330, 343, 351, 355, 367, 367, 371, 386, 389, 400, 401, 402, 414, 648, 662, 696, 703, 711, 743, 746, 771, 774, 776, 781, 802, 809, 815, 820, 827, 830, 870], "ζ = 3/2": [39, 40, 40, 48, 51, 52, 54, 61, 62, 65, 69, 75, 79, 79, 83, 88, 90, 91, 95, 98, 103, 105, 109, 118, 119, 123, 124, 137, 140, 148, 165, 170, 175, 177, 186, 193, 194, 201, 206, 213, 234, 241, 252, 263, 266, 310, 311, 313, 321, 327, 330, 342, 354, 357, 364, 366, 372, 380, 396, 397, 401, 402, 413, 642, 677, 685, 708, 709, 743, 746, 771, 776, 777, 781, 804, 805, 815, 821, 824, 833, 869]}, "(ζ, ζ, 0)": {"ζ = 0": [0, 0, 0, 51, 51, 52, 56, 58, 64, 71, 71, 80, 80, 85, 85, 91, 92, 95, 95, 98, 98, 108, 108, 117, 119, 125, 129, 149, 160, 160, 160, 164, 164, 171, 176, 194, 194, 202, 204, 230, 236, 236, 257, 271, 287, 306, 309, 309, 316, 324, 328, 347, 351, 351, 353, 370, 372, 391, 391, 392, 399, 406, 407, 667, 686, 686, 688, 741, 741, 749, 770, 772, 772, 782, 788, 804, 818, 818, 830, 830, 866], "ζ = 1/3*": [29, 35, 47, 48, 50, 52, 54, 59, 64, 67, 69, 76, 78, 80, 82, 87, 89, 93, 94, 96, 104, 107, 110, 118, 120, 123, 128, 138, 140, 150, 159, 171, 176, 178, 180, 192, 195, 205, 211, 219, 227, 238, 256, 265, 269, 307, 312, 313, 320, 325, 329, 344, 353, 355, 361, 367, 373, 383, 394, 396, 400, 404, 412, 646, 679, 686, 703, 717, 742, 748, 771, 775, 776, 782, 797, 810, 811, 820, 828, 832, 868], "ζ = 1/2": [39, 40, 40, 48, 51, 52, 54, 61, 62, 65, 69, 75, 79, 79, 83, 88, 90, 91, 95, 98, 103, 105, 109, 118, 119, 123, 124, 137, 140, 148, 165, 170, 175, 177, 186, 193, 194, 201, 206, 213, 234, 241, 252, 263, 266, 310, 311, 313, 321, 327, 330, 342, 354, 357, 364, 366, 372, 380, 396, 397, 401, 402, 413, 642, 677, 685, 708, 709, 743, 746, 771, 776, 777, 781, 804, 805, 815, 821, 824, 833, 869]}, "(0, 0, ζ)": {"ζ = 0": [0, 0, 0, 51, 51, 52, 58, 58, 65, 71, 71, 80, 85, 85, 85, 90, 95, 95, 98, 98, 99, 108, 108, 117, 119, 125, 139, 149, 149, 160, 160, 164, 164, 164, 176, 194, 194, 202, 202, 230, 236, 236, 258, 271, 271, 309, 309, 310, 316, 316, 328, 347, 351, 351, 353, 353, 383, 391, 391, 392, 392, 407, 423, 667, 667, 686, 686, 691, 741, 770, 770, 772, 772, 782, 804, 804, 812, 830, 830, 836, 866], "ζ = 3/4*": [36, 36, 39, 48, 48, 54, 55, 55, 62, 63, 63, 76, 78, 78, 82, 88, 91, 91, 100, 100, 106, 110, 110, 114, 124, 130, 130, 137, 146, 146, 149, 170, 175, 175, 191, 191, 193, 199, 199, 232, 232, 235, 253, 266, 266, 308, 314, 314, 321, 321, 331, 344, 350, 350, 365, 365, 373, 388, 388, 401, 401, 401, 418, 658, 658, 697, 697, 703, 746, 746, 764, 778, 779, 779, 806, 806, 813, 826, 826, 830, 871], "ζ = 3/2": [38, 38, 50, 52, 52, 55, 55, 62, 62, 63, 64, 64, 65, 72, 88, 88, 90, 90, 95, 99, 108, 110, 113, 113, 119, 119, 132, 139, 140, 140, 162, 170, 170, 185, 185, 193, 193, 193, 193, 228, 228, 242, 243, 264, 264, 319, 319, 321, 322, 322, 322, 343, 360, 360, 367, 370, 370, 384, 384, 398, 400, 400, 411, 648, 648, 699, 699, 717, 754, 754, 764, 764, 777, 788, 809, 809, 815, 822, 824, 824, 867]}}, "density_of_states": {"bin_width_cm-1": 50, "percent_of_modes": [5, 19, 12, 10, 6, 4, 9, 10, 3, 0, 0, 0, 1, 3, 3, 7, 7, 1]}, "mean_frequency_cm-1": 321, "mean_frequency_by_element_cm-1": {"Cs": 67, "Zr": 221, "I": 191, "O": 397}, "debye_temperature_of_the_mean_frequency_K": 615, "widest_gap_cm-1": 219, "branch_groups": [{"branches": 45, "range_cm-1": [0, 287], "kinetic_energy_percent": {"O": 50, "I": 32, "Cs": 13}}, {"branches": 6, "range_cm-1": [305, 331], "kinetic_energy_percent": {"O": 89}}, {"branches": 12, "range_cm-1": [342, 423], "kinetic_energy_percent": {"O": 84, "I": 12}}, {"branches": 17, "range_cm-1": [642, 836], "kinetic_energy_percent": {"O": 90}}, {"branches": 1, "range_cm-1": [866, 871], "kinetic_energy_percent": {"O": 95}}], "zero_point_energy_meV_per_atom": 59.6, "vibrational_free_energy_meV_per_atom": {"50 K": 59, "100 K": 55, "200 K": 40, "298 K": 16, "600 K": -94, "1000 K": -295}, "vibrational_entropy_J_per_K_mol_atoms": {"50 K": 3.9, "100 K": 9.9, "200 K": 19.6, "298 K": 26.9, "600 K": 42.0, "1000 K": 54.1}, "isochoric_heat_capacity_J_per_K_mol_atoms": {"50 K": 6.2, "100 K": 11.3, "200 K": 16.7, "298 K": 19.7, "600 K": 23.1, "1000 K": 24.2}, "isochoric_specific_heat_at_298_K_J_per_g_K": 0.377, "mean_on_site_force_constant_N_per_m": {"Cs": 40, "Zr": 340, "I": 606, "O": 213}, "rms_displacement_along_one_axis_at_298_K_Å": {"Cs": 0.132, "Zr": 0.098, "I": 0.105, "O": 0.143}, "rms_displacement_along_one_axis_at_0_K_Å": {"Cs": 0.046, "Zr": 0.037, "I": 0.038, "O": 0.07}, "rms_displacement_by_axis_at_298_K_Å": {"Cs": {"c": 0.12, "perpendicular to c": 0.137}, "Zr": {"c": 0.098, "perpendicular to c": 0.097}, "I": {"c": 0.108, "perpendicular to c": 0.104}, "O": {"c": 0.142, "perpendicular to c": 0.144}}}, "structure": {"cell": {"a": 11.858, "c": 11.83}, "sites": [["Cs", "6c", 0, 0, 0.3377], ["Zr", "3a", 0, 0, 0], ["I", "18f", 0.0187, 0.398, 0.7788], ["O", "18f", 0.0371, 0.1537, 0.1076], ["O", "18f", 0.0362, 0.5793, 0.3574], ["O", "18f", 0.0601, 0.5416, 0.1297]], "relaxed_in": "r²SCAN", "starting_structure": "a measured one from the Crystallography Open Database"}, "ground_state": {"method": "r²SCAN", "program": "dft", "energy_above_hull_meV_per_atom": 0, "magnetic_order": "none"}, "notes_on_the_results": {"notes": ["The optical frequencies at Γ are without the shift of the longitudinal modes, which takes none above the highest.", "The zone's boundary is listed only where a wave doubles the cell. The softest mode there has 53% of its kinetic energy on I and 38% on O. O moves furthest."]}, "run_times": {"this_property": ["r²SCAN single point (27 atoms, 24 k-points): 19 s on 4 vCPUs (AMD EPYC).", "r²SCAN single point, 127 runs: from 8 s (27 atoms, 24 k-points) to 26 s (54 atoms, 12 k-points) on 16 vCPUs (AMD EPYC), summing to 36 min.", "r²SCAN DFPT permittivity and Born charges with their ground state (27 atoms, 3×3×3 k-mesh, further k-points of its own for the field's response): 18 s on 16 vCPUs (AMD EPYC).", "phonopy, phonon spectrum and thermal properties from given force constants (27 atoms): 5 s on 4 vCPUs (AMD EPYC).", "phonopy, phonon density of states from given force constants (27 atoms): 2 s on 4 vCPUs (AMD EPYC).", "phonopy, phonon dispersion from given force constants (27 atoms): 2 s on 4 vCPUs (AMD EPYC).", "Together these used 9.7 vCPU-hours."]}}